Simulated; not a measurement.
{"what": "The least recoil energy that knocks HfF off a surface, as in sputtering and in the ion step of plasma atomic layer etching", "surface": "bare monoclinic HfO₂(-111), then modified (added HF: 1 in the cell, or 0.8 per nm²)", "kick": "It's given to the group HfF, led by its Hf, with ligands that it shared with its neighbours, along the outward normal. All its atoms get the same velocity, whereas a real collision usually hits one. Of a recoil of the Hf alone, only 90% would be the motion of the group as a whole, so its threshold could be quite different.", "series": "Other records change the material, its ending, the modifier, its coverage, the kicked atoms or the angle.", "method": "Born–Oppenheimer molecular dynamics in plane-wave PAW DFT, with r²SCAN in VASP, a cutoff of 400 eV and no dipole correction. It has Γ alone, Gaussian smearing of 0.08 eV, whose free energy it follows, and the PAW files F, H, Hf_pv and O.", "search": "The kicked atoms are given one common velocity, and the rest start still, at 0 K. Velocity Verlet moves them on VASP's forces, with no thermostat and a time step that keeps each move under about 0.1 Å. As bonds stretch, the electrons are solved again from spin-polarised starts, and a lower state is taken. A trial near the threshold then goes back to about where that state became the lower. The energy that it still gains is added to the outward motion of the kicked atoms and their ligands. A trial ends once the leading atom has turned back, or has come clear, with whatever it carries, by 2.5 Å more than the covalent radii's sum and at least 4 Å, or by 0.8 Å less once it's over the whole slab and pulled by under 0.2 eV/Å. One that does neither in 1.6 ps or 700 steps, or that nears the slab's next image, counts as not leaving. One that is clear counts as leaving if it has energy to spare. That is its kinetic energy along the normal, less the binding that remains and the numerical drift of the total energy, of which a hot molecule, or one with atoms that weren't kicked, is charged only its rise's share. The binding comes from the slab and the fragment calculated apart, each neutral and as it stands. Kicks are tried until one that takes it off and one that doesn't lie within 6%. That assumes that a stronger kick never does less, which can fail where the atom runs into others or can take them with it. Where that seemed likely, a weaker kick was tried too.", "limits": "This is one site and one direction, and counts only the first flight. What leaves is taken to be neutral, and the electrons stay in their lowest state that was found. Their total spin is free to change, which a real flight may be too quick for, and would then cost more. There are no vibrations, which would spread the threshold, and no spin–orbit coupling, which would lower it for a heavy open-shell atom. It isn't the ion energy at which sputtering begins, since an ion passes on only part of its energy, and that has to be turned outwards.", "check_against_measurements": "Three thresholds in r²SCAN were checked against electron-beam damage. A threshold's largest part is the energy to free an atom, which was checked by 24 elements' cohesive energies, without zero-point or spin–orbit terms. In r²SCAN those are a mean of 0.36 eV (6%) off, and the differences between elements 0.51 eV (25%), of which 94% have the right sign. The three thresholds meet the marks that were set beforehand, and those differences miss theirs, of 20%. Neither check has a surface of this sort, so it's unchecked.", "slab": "Hf₃₆FHO₇₂, over 131 Å². The slab was cut from the bulk crystal, with 3 trilayers, of which the lowest is held. Its back is bare and relaxed. The modified layer is the lowest, in r²SCAN+rVV10 in our DFT code, of those that learned potentials proposed after 4,679 trial structures. A plasma leaves a layer that is less ordered, and often thicker. Its lattice is r²SCAN+rVV10's, from our DFT code. Its free atoms were relaxed in r²SCAN in VASP, to a largest force of 0.04 eV/Å.", "threshold_in_r²SCAN": {"eV": 16.4, "between_eV": [16.0, 16.88], "found": "as the middle of those two kicks, to within 2.7%", "the_Hf_leaves_just_above_it_as": "HfFO(OH)"}, "the_kicked_atoms": {"about": "In r²SCAN, before the kick. Bonds are judged by distance, up to 1.25 times the covalent radii's sum, but none is counted between a compound's cations, and only one for an H on a non-metal. Bader's charges scatter by about 0.1 e between like atoms.", "kicked_mass_Da": 197.5, "depth_of_the_Hf_under_the_highest_atom_Å": 1.71, "bonds_to_the_rest_Å": {"Hf–O": [2.08, 2.08, 2.15, 2.19, 2.19, 2.35], "F–Hf": [2.14]}, "bonds_within_the_group_Å": {"Hf–F": [2.15]}, "in_the_way": "Going straight, a kicked Hf would pass 1.99 Å from O 105. They're 2.35 Å apart at rest, and their covalent radii sum to 2.41. That atom is carried off too.", "Bader_charges_e": {"the_kicked_Hf": 2.69, "the_whole_group": 1.93, "mean_of_the_atoms_that_hold_it": {"Hf": 2.65, "O": -1.3}}, "the_slab's_gap_on_these_k_points_eV": 4.59}, "frozen_removal_energy": {"about": "The energy to take the kicked atoms far away with every atom frozen, theirs and the slab's, as single points on the r²SCAN structure. The slab and the free atoms are each neutral, and each the lowest that a few starting spins led to. The other methods start from r²SCAN's electronic states, and only rVV10 has long-range dispersion. Nothing relaxes, so it's more than a desorption energy.", "eV": {"r²SCAN": 22.57, "r²SCAN+rVV10": 22.97, "PBEsol": 22.02, "RPBE": 19.63, "HSE06": 22.74}, "the_methods": "agree that it costs energy", "spread_eV": 3.35, "spread_%_of_r²SCAN's": 14.8, "moments_in_r²SCAN_μB": {"free HfF": 1, "the slab that is left": 3.0}}, "trials_in_r²SCAN": [{"kick_eV": 16.0, "outcome": "the Hf turned back", "after_fs": 618, "steps_calculated": 520, "highest_rise_of_the_group's_centre_Å": 4.04, "drift_of_the_total_energy_%_of_the_kick": 10.1}, {"kick_eV": 16.88, "outcome": "HfFO(OH) leaves", "after_fs": 413, "steps_calculated": 293, "highest_rise_of_the_group's_centre_Å": 4.78, "binding_that_remains_eV": 0.11, "spare_eV": 0.06, "drift_of_the_total_energy_%_of_the_kick": 4.3}, {"kick_eV": 24.39, "outcome": "HfFO(OH) leaves", "after_fs": 176, "steps_calculated": 124, "highest_rise_of_the_group's_centre_Å": 5.05, "kinetic_energy_along_the_normal_eV": 5.12, "binding_that_remains_eV": 0.25, "spare_eV": 4.66, "drift_of_the_total_energy_%_of_the_kick": 1.9}, {"kick_eV": 31.9, "outcome": "HfFO(OH) leaves", "after_fs": 146, "steps_calculated": 113, "highest_rise_of_the_group's_centre_Å": 5.26, "kinetic_energy_along_the_normal_eV": 9.25, "binding_that_remains_eV": 0.28, "spare_eV": 8.78, "drift_of_the_total_energy_%_of_the_kick": 1.2}], "the_slowest_flight_that_left": {"about": "In r²SCAN, after the kick of 16.88 eV. The rise, the kinetic energy and the pull are along the normal, for the centre of mass of the kicked atoms with any ligands that hung on them, less any that have broken away. Their moment is that within the PAW spheres, which hold only part of it.", "columns": ["fs", "rise_Å", "kinetic_energy_eV", "the_cell's_potential_energy_eV", "pull_back_eV_per_Å", "moment_μB"], "rows": [[13.3, 0.53, 14.89, 1.82, 6.14, 0.0], [26.8, 1.01, 11.63, 4.14, 6.78, 0.0], [43.3, 1.53, 8.37, 6.57, 6.01, 0.0], [62.8, 2.03, 5.43, 8.36, 5.79, 0.0], [86.8, 2.5, 2.89, 8.83, 3.2, 0.0], [119.8, 3.02, 1.94, 10.81, 3.36, 0.0], [162.01, 3.5, 1.06, 11.06, 2.14, 0.0], [229.96, 4.0, 0.38, 12.1, 1.64, 0.0], [333.13, 4.5, 0.18, 13.03, 0.66, 0.0]], "hardest_pull_eV_per_Å": 6.93, "at_a_rise_of_Å": 0.91, "as_HfFO(OH)_comes_clear": {"angle_from_the_normal_deg": 65, "kinetic_energy_of_its_sideways_motion_eV": 1.41, "kinetic_energy_of_its_rotation_and_vibration_eV": 0.76, "kinetic_energy_of_the_slab_eV": 2.32, "largest_move_of_an_atom_of_the_slab_Å": 0.79}}, "tests_of_the_method": {"The frozen removal energy in r²SCAN on a shifted 2×2 mesh": {"eV": 22.59, "difference_eV": 0.02, "difference_%": 0.1}}, "structure": {"about": "In Å, with atoms counted from 0.", "cell": [[11.87, 0.0, 0.0], [-4.945, 11.033, 0.0], [0.0, 0.0, 23.6]], "symbols": ["O", "O", "O", "O", "O", "O", "O", "O", "O", "Hf", "Hf", "Hf", "O", "O", "O", "Hf", "Hf", "Hf", "Hf", "Hf", "Hf", "O", "O", "O", "Hf", "Hf", "Hf", "O", "O", "O", "O", "O", "O", "O", "O", "O", "O", "O", "O", "O", "O", "O", "O", "O", "O", "Hf", "Hf", "Hf", "O", "O", "O", "Hf", "Hf", "Hf", "Hf", "Hf", "Hf", "O", "O", "O", "Hf", "Hf", "Hf", "O", "O", "O", "O", "O", "O", "O", "O", "O", "O", "O", "O", "O", "O", "O", "O", "O", "O", "Hf", "Hf", "Hf", "O", "O", "O", "Hf", "Hf", "Hf", "Hf", "Hf", "Hf", "O", "O", "O", "Hf", "Hf", "Hf", "O", "O", "O", "O", "O", "O", "O", "O", "O", "H", "F"], "positions": [[-3.286, 10.529, 2.0], [2.319, 6.852, 2.0], [7.924, 3.174, 2.0], [4.985, 4.093, 2.448], [10.59, 0.416, 2.448], [-0.62, 7.771, 2.448], [4.385, 0.5, 2.553], [5.045, 7.855, 2.553], [-1.22, 4.177, 2.553], [-1.768, 9.662, 2.904], [3.837, 5.984, 2.904], [9.442, 2.306, 2.904], [2.559, 4.306, 2.949], [8.164, 0.628, 2.949], [-3.046, 7.983, 2.949], [3.79, 2.556, 3.16], [4.451, 9.911, 3.16], [-1.815, 6.234, 3.16], [0.645, 3.773, 3.445], [6.25, 0.095, 3.445], [6.91, 7.45, 3.445], [1.771, 1.988, 3.136], [2.431, 9.343, 3.136], [8.036, 5.665, 3.136], [0.579, 0.316, 3.425], [1.239, 7.671, 3.425], [6.844, 3.994, 3.425], [5.826, 2.098, 3.943], [6.486, 9.454, 3.943], [0.221, 5.776, 3.943], [0.09, 9.564, 4.154], [5.695, 5.886, 4.154], [-0.571, 2.208, 4.154], [-2.697, 10.416, 4.492], [2.908, 6.738, 4.492], [8.513, 3.06, 4.492], [3.738, 2.892, 5.123], [4.391, 10.256, 5.128], [-1.863, 6.569, 5.122], [1.034, 3.852, 5.495], [6.641, 0.178, 5.498], [7.296, 7.54, 5.487], [0.234, 0.278, 5.73], [0.893, 7.626, 5.729], [6.481, 3.94, 5.727], [5.506, 2.02, 6.038], [6.136, 9.392, 6.014], [-0.117, 5.697, 6.022], [4.222, 0.426, 6.181], [4.875, 7.788, 6.181], [-1.386, 4.107, 6.204], [0.379, 9.6, 6.269], [5.979, 5.924, 6.259], [-0.311, 2.257, 6.304], [-2.659, 10.883, 6.465], [2.94, 7.227, 6.497], [8.522, 3.522, 6.485], [-1.563, 9.03, 6.569], [4.045, 5.349, 6.58], [9.639, 1.672, 6.546], [2.779, 3.767, 6.714], [8.36, 0.105, 6.773], [-2.837, 7.437, 6.718], [1.761, 1.831, 7.054], [2.428, 9.198, 7.051], [8.027, 5.517, 7.013], [1.616, 5.599, 7.263], [7.229, 1.93, 7.288], [-3.981, 9.289, 7.253], [4.475, 2.843, 7.616], [5.177, 10.246, 7.616], [-1.077, 6.573, 7.615], [0.411, 10.094, 8.274], [6.027, 6.456, 8.247], [-0.254, 2.696, 8.335], [-2.373, 10.953, 8.58], [3.221, 7.233, 8.604], [8.889, 3.573, 8.56], [2.417, 3.676, 8.807], [8.017, 0.018, 8.861], [-3.163, 7.376, 8.79], [1.474, 1.724, 9.193], [2.098, 9.148, 9.334], [7.667, 5.477, 9.282], [0.292, 0.115, 9.66], [0.892, 7.46, 9.616], [6.444, 3.831, 9.374], [1.982, 5.666, 9.309], [7.667, 2.06, 9.477], [-3.572, 9.362, 9.299], [4.477, 3.24, 9.565], [5.174, 10.543, 9.572], [-1.113, 6.913, 9.57], [5.72, 1.527, 9.91], [6.407, 8.805, 9.817], [0.079, 5.105, 9.851], [-0.485, 10.848, 9.861], [5.081, 7.147, 9.84], [-1.391, 3.48, 9.889], [-1.711, 8.981, 10.177], [3.868, 5.269, 10.183], [9.732, 1.47, 9.964], [3.251, 1.689, 10.267], [3.954, 9.01, 10.292], [-2.331, 5.425, 10.236], [-3.344, 3.121, 11.139], [1.005, 9.961, 10.756], [6.584, 6.228, 10.735], [-3.778, 3.851, 11.603], [0.359, 2.604, 10.791]], "held_atoms": [0, 1, 2, 3, 4, 5, 6, 7, 8, 9, 10, 11, 12, 13, 14, 15, 16, 17, 18, 19, 20, 21, 22, 23, 24, 25, 26, 27, 28, 29, 30, 31, 32, 33, 34, 35], "kicked_atoms": [98, 109], "direction_of_the_kick": [0, 0, 1], "moves_of_over_0.2_Å_by_the_end_of_the_trial_at_16.88_eV": {"O 49": [0.1, -0.02, 0.27], "O 50": [0.06, -0.08, 0.18], "O 64": [0.05, 0.09, 0.18], "O 65": [0.06, 0.02, -0.41], "O 67": [-0.09, -0.25, -0.08], "O 72": [-0.16, -0.3, -0.01], "O 73": [0.05, -0.55, 0.1], "O 74": [0.03, -0.69, -0.02], "O 77": [-0.63, 0.01, -0.06], "O 78": [-0.12, -0.18, -0.01], "O 79": [0.42, 0.31, 0.4], "O 80": [-0.19, -0.1, -0.09], "Hf 81": [0.04, -0.19, -0.12], "Hf 83": [-0.18, -0.34, 0.39], "O 84": [-0.07, -0.21, 0.35], "O 86": [-0.16, -0.32, 0.71], "Hf 88": [-0.36, -0.12, -0.27], "Hf 91": [0.06, -0.26, 0.02], "Hf 92": [-0.13, -0.27, 0.01], "O 93": [-0.31, -0.25, -0.45], "O 94": [-0.1, -0.26, -0.42], "Hf 96": [-0.16, -0.26, -0.02], "Hf 98": [-3.32, 1.59, 4.98], "O 99": [-0.16, -0.13, 0.02], "O 101": [-4.29, 3.75, 4.32], "O 104": [-0.28, -0.04, 0.07], "O 105": [-0.88, 3.27, 5.18], "O 107": [-0.15, 0.07, 0.19], "H 108": [-0.79, 2.64, 5.62], "F 109": [-3.98, 1.22, 2.86]}}, "run_times": ["r²SCAN relaxation in VASP (110 atoms): 547 s on 32 vCPUs (Intel Xeon).", "single point in VASP (r²SCAN), 7 runs (105 to 110 atoms): 126 to 1,713 s each on 32 vCPUs (AMD EPYC, Intel Xeon).", "single points of a free atom or molecule in VASP, in several spin states (r²SCAN), 4 runs (2 to 5 atoms): 135 to 272 s each on 16 vCPUs (AMD EPYC).", "a leg of a r²SCAN trajectory in VASP, 16 runs (110 atoms): 2,297 to 5,001 s each on 32 vCPUs (AMD EPYC, Intel Xeon).", "single points in VASP (r²SCAN, r²SCAN+rVV10, PBEsol, RPBE), 2 runs (108 to 110 atoms): 265 to 1,051 s each on 32 vCPUs (AMD EPYC).", "single points of a free atom or molecule in VASP, in several spin states (r²SCAN, r²SCAN+rVV10, PBEsol, RPBE) (2 atoms): 210 s on 16 vCPUs (AMD EPYC).", "r²SCAN single point in VASP, with Bader's charges by critic2 (110 atoms): 172 s on 32 vCPUs (AMD EPYC).", "single points in VASP (r²SCAN, HSE06), 2 runs (108 to 110 atoms): 1,198 to 3,574 s each on 32 vCPUs (AMD EPYC).", "single points of a free atom or molecule in VASP, in several spin states (r²SCAN, HSE06) (2 atoms): 203 s on 16 vCPUs (AMD EPYC)."]}